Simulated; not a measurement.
{"material": "amorphous SiO₂/largely crystalline HfO₂ with an oxide layer of 75% Ta and 25% Sc", "family": "dipole layers between amorphous silica and largely crystalline hafnia", "design": {"dopant": "Sc", "codopant": "Ta", "share": 75}, "added_cations_1e14_per_cm2": {"Sc": 1.81, "Ta": 5.44}, "method": "Learned potentials made this structure. NEP89 quenched the two films, and PET-MAD relaxed them, and then, with every mass set to 25 u, melted the middle of the stack at 5000 K, held it at 3200 K for 4.5 ps, cooled it to 1400 K in 9 ps and then to 100 K, and relaxed it. r²SCAN at 500 eV (PAW, Γ point, dipole correction) then relaxed it for up to 12 steps, towards 0.12 eV/Å. Atoms tagged 0 stayed where the potentials put them, and those tagged 2 moved as one body. The undoped stacks' and crystalline oxides' values were calculated beforehand in the DFT code, with the same PAW files. A threshold shift is the vacuum step of a blank, which is the same stack with a layer of HfO₂, less this stack's.", "check_against_measurements": "This method missed its check: for six elements, differences between mean shifts were 0.32 V off, where 0.25 was allowed and predicting no change gives 0.44. That supports a large change's direction, and not its size. The other quantities are unchecked. Measured with Sc alone, in other stacks: −0.05 V for a whole film of its oxide, with fixed charge taken out (Adachi et al., ECS Transactions 11(4), 157, 2007).", "limits": "There is no silicon channel, gate metal or fixed charge, and the layer was put at the interface by hand. The potentials have no explicit long-range electrostatics. PET-MAD's energies favour large dipoles more than r²SCAN's do, so it probably exaggerates differences between layers. The slab's free faces can set its gap. The melt's height is fixed by an assumed volume for each oxide, which the added thickness mostly repeats.", "note": "This is one small glass. Its step scatters from glass to glass by 0.6 to 1.2 V, depending on the layer, so only the mean of many is a prediction. A state's shares are as the DFT code divides it among the atoms, and another division would give other shares.", "zero_of_the_shifts": "The blank only adds HfO₂ to HfO₂, which should shift nothing, yet its vacuum step lies 0.26 ± 0.05 V from that of the stack with no layer, for an unknown cause. So the zero of these shifts is unsure by about that much, and those from the blank were mostly more negative than the measured ones. This layer's mean shift is negative from the blank and positive from the stack with no layer, so the calculation doesn't show which way it moves a threshold.", "threshold_shift_of_all_cells_V": {"mean": -0.075, "standard_error": 0.071, "cells": 124, "mean_from_the_stack_with_no_layer": 0.193}, "r2SCAN": {"vacuum_step_hafnia_less_silica_eV": -1.473, "slab_gap_eV": 3.909, "highest_filled_state_shares": {"O": 0.95, "Si": 0.0, "Hf": 0.03, "Ta": 0.01, "Sc": 0.01}, "lowest_empty_state_shares": {"O": 0.35, "Si": 0.0, "Hf": 0.12, "Ta": 0.51, "Sc": 0.02}, "threshold_shift_V": 0.121, "largest_force_left_eV_per_angstrom": 0.075, "dopants": {"Sc": {"effective_coordination_number": 4.98, "oxygen_bond_angstrom": 2.107, "share_of_its_oxygens_on_Si": 0.11, "share_of_its_oxygens_on_Hf": 0.78}, "Ta": {"effective_coordination_number": 5.37, "oxygen_bond_angstrom": 1.965, "share_of_its_oxygens_on_Si": 0.04, "share_of_its_oxygens_on_Hf": 0.74}}, "Si_O_Si_bridges": 47, "oxygens_on_one_Si": 2, "O_O_bonds": 0}, "structure_from_the_learned_potentials": {"cell_angstrom": [10.5, 10.5, 29.0], "elements": "O O O O Si O O Si O Si O Si O O O O O Si Si O O Si Si Si O Si O O O Si O O O Si Si O O O Si O Si O O Si O Si O O Si O O O O O Si O O O O O O Si O Si Si O O O Si O O Si O O Hf O O O O O Hf O Hf Hf O O O Hf Hf O Hf Hf O O Hf Hf O O O O O O O O O Hf O O Hf Hf O O O O O O O Hf O O O Hf Hf Hf O Hf Hf O O O Hf O O O Hf O O O Hf O Hf O Hf O O O Ta O O O O O Sc O O Ta O Ta O Ta O Ta O O Ta O O O Sc O", "tags": "11101010110011101010101001111111010100000111000000000001100111001111000111221212221211212222211111112212122121221211212111211122221221122111212211111111111111111111111111", "positions_angstrom": [[2.66, 5.894, 11.232], [7.575, 8.443, 9.298], [9.7, 2.651, 11.756], [5.884, 2.443, 5.334], [0.6, 3.002, 10.993], [0.564, 1.267, 5.249], [6.992, 1.91, 11.767], [8.22, 1.629, 8.134], [8.688, 6.235, 9.587], [3.852, 5.316, 10.3], [4.979, 0.571, 7.1], [3.121, 4.092, 7.517], [6.394, 9.764, 11.424], [0.444, 9.107, 9.668], [8.909, 8.989, 11.432], [8.508, 2.124, 5.094], [8.988, 5.755, 12.619], [9.2, 8.319, 5.711], [1.437, 8.128, 8.823], [8.0, 7.351, 5.105], [5.707, 1.004, 9.624], [5.835, 0.018, 8.352], [7.433, 8.58, 10.916], [1.862, 1.843, 8.611], [3.276, 1.653, 5.465], [4.331, 7.791, 8.902], [8.418, 2.071, 9.64], [3.232, 4.918, 8.872], [0.466, 4.607, 10.737], [1.131, 6.084, 10.717], [7.676, 4.298, 10.966], [1.05, 6.594, 9.18], [7.012, 6.582, 7.382], [8.184, 5.843, 11.19], [3.934, 6.487, 6.004], [2.923, 8.4, 9.415], [9.583, 1.3, 7.331], [5.411, 6.386, 5.31], [4.66, 1.943, 6.284], [0.157, 7.94, 5.062], [6.974, 6.236, 5.781], [0.575, 9.962, 12.233], [3.169, 1.864, 9.575], [8.197, 2.77, 11.073], [1.915, 0.639, 7.52], [9.534, 1.0, 5.727], [1.792, 3.168, 7.649], [2.84, 7.321, 5.145], [8.152, 7.243, 8.342], [7.395, 0.229, 7.946], [2.162, 9.77, 5.259], [4.149, 7.168, 7.446], [7.429, 4.682, 5.463], [3.195, 5.057, 6.229], [1.643, 8.293, 5.642], [4.466, 1.353, 11.817], [4.818, 6.598, 9.936], [9.048, 9.944, 5.46], [7.467, 2.858, 7.376], [7.109, 7.079, 11.473], [4.329, 3.895, 10.963], [5.906, 0.828, 11.21], [4.41, 3.12, 7.373], [1.981, 0.748, 5.874], [3.513, 2.454, 11.062], [0.635, 2.058, 9.66], [5.286, 9.066, 8.735], [2.033, 2.71, 11.761], [7.337, 3.072, 5.768], [9.196, 7.953, 7.314], [1.437, 8.235, 7.239], [0.001, 8.831, 11.218], [3.948, 10.204, 16.038], [8.551, 0.775, 13.316], [2.218, 0.5, 23.51], [0.466, 6.899, 23.934], [5.213, 8.323, 18.254], [2.222, 9.747, 21.926], [5.853, 3.234, 18.223], [5.719, 9.754, 21.922], [9.218, 0.501, 23.508], [5.719, 7.227, 22.123], [7.374, 1.683, 18.64], [5.718, 0.504, 23.507], [7.652, 5.659, 19.526], [2.46, 0.598, 18.305], [5.718, 1.977, 22.117], [9.226, 4.36, 19.696], [7.47, 8.341, 22.406], [7.469, 4.459, 23.879], [5.718, 5.754, 23.511], [0.47, 3.086, 22.408], [3.97, 4.458, 23.883], [0.49, 8.387, 20.19], [7.901, 6.433, 17.516], [9.632, 3.022, 16.422], [9.656, 6.942, 16.254], [3.956, 3.523, 20.356], [0.74, 5.738, 19.485], [1.397, 0.534, 14.744], [0.469, 4.456, 23.879], [9.219, 7.222, 22.113], [0.547, 9.181, 17.259], [7.472, 6.901, 23.933], [7.413, 8.428, 20.303], [7.47, 3.091, 22.405], [2.219, 7.22, 22.12], [0.383, 0.344, 19.902], [3.968, 8.339, 22.41], [9.147, 9.534, 19.78], [7.469, 9.709, 23.881], [0.467, 9.706, 23.877], [7.468, 3.236, 20.204], [2.219, 1.97, 22.118], [5.835, 5.828, 17.837], [3.949, 9.026, 20.372], [3.967, 6.899, 23.938], [5.762, 4.633, 19.654], [9.22, 1.973, 22.118], [7.587, 2.414, 16.648], [0.609, 3.344, 20.339], [2.117, 9.5, 19.655], [3.968, 3.09, 22.408], [5.926, 4.014, 16.274], [2.203, 3.631, 18.371], [0.631, 7.239, 17.884], [2.218, 5.75, 23.512], [5.718, 4.505, 21.924], [3.968, 1.65, 23.934], [3.97, 9.708, 23.883], [0.906, 1.93, 18.896], [7.468, 1.651, 23.932], [9.216, 9.75, 21.923], [9.406, 2.478, 18.61], [5.846, 9.553, 19.82], [9.22, 4.499, 21.922], [0.469, 1.648, 23.937], [2.571, 8.006, 18.339], [9.183, 9.22, 16.527], [7.417, 5.298, 15.786], [9.218, 5.752, 23.505], [9.237, 4.765, 17.708], [0.47, 8.336, 22.405], [2.221, 4.498, 21.927], [2.112, 6.115, 16.956], [0.357, 4.382, 15.484], [10.226, 0.068, 13.862], [9.375, 0.873, 15.646], [0.88, 2.099, 16.866], [8.62, 10.482, 18.049], [4.138, 4.975, 16.265], [9.72, 8.982, 14.533], [9.204, 5.401, 14.566], [0.498, 7.311, 11.593], [3.836, 5.837, 19.381], [2.367, 4.725, 19.888], [3.309, 2.418, 15.917], [3.997, 6.759, 17.408], [4.604, 7.746, 15.955], [5.625, 9.372, 16.593], [6.684, 0.039, 15.426], [2.492, 0.846, 16.267], [7.287, 8.26, 16.577], [5.875, 0.226, 18.072], [7.546, 1.65, 14.736], [8.748, 3.26, 14.579], [9.136, 7.89, 18.442], [6.024, 2.785, 14.669], [2.208, 4.145, 16.348], [7.398, 0.454, 20.186]]}, "structure_after_r2SCAN": {"cell_angstrom": [10.5, 10.5, 29.0], "elements": "O O O O Si O O Si O Si O Si O O O O O Si Si O O Si Si Si O Si O O O Si O O O Si Si O O O Si O Si O O Si O Si O O Si O O O O O Si O O O O O O Si O Si Si O O O Si O O Si O O Hf O O O O O Hf O Hf Hf O O O Hf Hf O Hf Hf O O Hf Hf O O O O O O O O O Hf O O Hf Hf O O O O O O O Hf O O O Hf Hf Hf O Hf Hf O O O Hf O O O Hf O O O Hf O Hf O Hf O O O Ta O O O O O Sc O O Ta O Ta O Ta O Ta O O Ta O O O Sc O", "tags": "11101010110011101010101001111111010100000111000000000001100111001111000111221212221211212222211111112212122121221211212111211122221221122111212211111111111111111111111111", "positions_angstrom": [[2.679, 5.879, 11.231], [7.565, 8.433, 9.297], [9.696, 2.665, 11.733], [5.884, 2.443, 5.334], [0.606, 2.979, 10.982], [0.564, 1.267, 5.249], [7.008, 1.885, 11.785], [8.22, 1.629, 8.134], [8.691, 6.223, 9.57], [3.871, 5.296, 10.303], [4.979, 0.571, 7.1], [3.121, 4.092, 7.517], [6.412, 9.751, 11.424], [0.4, 9.049, 9.586], [8.935, 8.948, 11.412], [8.508, 2.124, 5.094], [9.042, 5.712, 12.543], [9.2, 8.319, 5.711], [1.446, 8.086, 8.807], [8.0, 7.351, 5.105], [5.713, 1.003, 9.628], [5.835, 0.018, 8.352], [7.446, 8.562, 10.917], [1.862, 1.843, 8.611], [3.276, 1.653, 5.465], [4.335, 7.781, 8.908], [8.409, 2.066, 9.639], [3.244, 4.898, 8.882], [0.502, 4.576, 10.708], [1.159, 6.051, 10.688], [7.646, 4.286, 10.95], [1.083, 6.544, 9.145], [7.012, 6.582, 7.382], [8.185, 5.825, 11.158], [3.934, 6.487, 6.004], [2.919, 8.371, 9.428], [9.583, 1.3, 7.331], [5.411, 6.386, 5.31], [4.66, 1.943, 6.284], [0.157, 7.94, 5.062], [6.974, 6.236, 5.781], [0.681, 9.928, 12.078], [3.168, 1.861, 9.576], [8.191, 2.766, 11.066], [1.915, 0.639, 7.52], [9.534, 1.0, 5.727], [1.792, 3.168, 7.649], [2.84, 7.321, 5.145], [8.152, 7.243, 8.342], [7.395, 0.229, 7.946], [2.162, 9.77, 5.259], [4.149, 7.168, 7.446], [7.429, 4.682, 5.463], [3.195, 5.057, 6.229], [1.643, 8.293, 5.642], [4.465, 1.322, 11.814], [4.833, 6.582, 9.929], [9.048, 9.944, 5.46], [7.467, 2.858, 7.376], [7.12, 7.061, 11.471], [4.329, 3.872, 10.976], [5.91, 0.811, 11.21], [4.41, 3.12, 7.373], [1.981, 0.748, 5.874], [3.513, 2.431, 11.067], [0.634, 2.034, 9.654], [5.274, 9.07, 8.74], [2.03, 2.676, 11.769], [7.337, 3.072, 5.768], [9.196, 7.953, 7.314], [1.437, 8.235, 7.239], [0.015, 8.789, 11.144], [4.11, 10.027, 15.887], [8.686, 0.634, 13.164], [2.378, 0.292, 23.322], [0.626, 6.691, 23.746], [5.378, 8.114, 18.07], [2.382, 9.539, 21.738], [5.983, 3.026, 18.056], [5.879, 9.546, 21.734], [9.377, 0.294, 23.32], [5.879, 7.019, 21.935], [7.527, 1.477, 18.466], [5.878, 0.296, 23.318], [7.797, 5.45, 19.364], [2.618, 0.412, 18.14], [5.878, 1.769, 21.928], [9.358, 4.149, 19.519], [7.63, 8.133, 22.218], [7.629, 4.251, 23.691], [5.878, 5.546, 23.323], [0.63, 2.879, 22.22], [4.13, 4.25, 23.694], [0.658, 8.187, 20.007], [8.031, 6.251, 17.376], [9.784, 2.844, 16.256], [9.798, 6.752, 16.075], [4.112, 3.31, 20.166], [0.925, 5.559, 19.294], [1.575, 0.348, 14.59], [0.628, 4.249, 23.691], [9.379, 7.014, 21.925], [0.691, 8.978, 17.082], [7.632, 6.693, 23.745], [7.57, 8.218, 20.11], [7.629, 2.883, 22.217], [2.378, 7.012, 21.932], [0.536, 0.141, 19.715], [4.127, 8.131, 22.222], [9.316, 9.331, 19.59], [7.629, 9.501, 23.693], [0.627, 9.498, 23.688], [7.62, 3.028, 20.023], [2.379, 1.762, 21.93], [5.978, 5.626, 17.678], [4.107, 8.819, 20.184], [4.126, 6.692, 23.75], [5.893, 4.422, 19.475], [9.38, 1.765, 21.93], [7.723, 2.24, 16.48], [0.773, 3.148, 20.15], [2.28, 9.295, 19.466], [4.128, 2.882, 22.22], [6.074, 3.824, 16.118], [2.351, 3.44, 18.172], [0.798, 7.035, 17.694], [2.378, 5.542, 23.323], [5.878, 4.297, 21.736], [4.128, 1.442, 23.746], [4.13, 9.5, 23.695], [1.053, 1.728, 18.714], [7.627, 1.443, 23.743], [9.376, 9.542, 21.735], [9.554, 2.281, 18.433], [6.007, 9.337, 19.631], [9.379, 4.291, 21.734], [0.628, 1.44, 23.749], [2.733, 7.81, 18.144], [9.33, 9.016, 16.343], [7.554, 5.125, 15.644], [9.378, 5.545, 23.317], [9.385, 4.587, 17.546], [0.629, 8.128, 22.217], [2.381, 4.291, 21.738], [2.266, 5.933, 16.744], [0.498, 4.204, 15.334], [10.366, -0.063, 13.747], [9.523, 0.718, 15.486], [1.033, 1.9, 16.689], [8.783, 10.282, 17.873], [4.296, 4.806, 16.092], [9.884, 8.82, 14.36], [9.325, 5.266, 14.464], [0.517, 7.282, 11.54], [3.979, 5.636, 19.193], [2.517, 4.517, 19.698], [3.481, 2.246, 15.744], [4.15, 6.569, 17.217], [4.76, 7.564, 15.771], [5.78, 9.186, 16.41], [6.844, -0.143, 15.253], [2.658, 0.681, 16.104], [7.444, 8.066, 16.414], [6.042, 0.023, 17.894], [7.674, 1.497, 14.566], [8.884, 3.105, 14.438], [9.299, 7.682, 18.266], [6.157, 2.628, 14.503], [2.368, 3.973, 16.136], [7.566, 0.251, 20.009]]}, "run_times": ["melt and quench of 2 cells with the learned potential PET-MAD, 64 runs (170 atoms): 2,195 to 5,505 s each on 4 vCPUs (AMD EPYC, Intel Xeon).", "r²SCAN relaxation, 126 runs (170 atoms): 146 to 971 s each on 16 vCPUs (AMD EPYC, Intel Xeon).", "HSE06 single point, 4 runs (170 atoms): 446 to 531 s each on 16 vCPUs (AMD EPYC)."]}